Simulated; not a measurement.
{"formula": "NbO2", "space_group": "I4_1/a", "property": "sound speeds, the Debye temperature, and rough estimates of the thermal conductivity", "method": {"name": "Christoffel's equation for sound, starting from the crystal as relaxed in BLYP", "program": "dft", "run_in": "BLYP", "by_quantity": ["Debye temperature, longitudinal speed of sound, transverse speed of sound: BLYP, from the elastic constants"], "in_general": "The elastic constants, from strained cells in the ground state's own method, give the speeds and the Debye temperature. Cahill's model gives the conductivity of a glass, and Slack's formula a rough one for the crystal, with no scattering calculated and the anharmonicity guessed from Poisson's ratio. In our test on 51 measured crystals, with r²SCAN's elastic constants, Slack's was typically off by a factor of 2.6, either way. The ground state's own program gives the stresses. Our own scripts fit the elastic constants to them, and apply the published formulas."}, "values": {"longitudinal_sound_speed_of_a_polycrystal_in_km/s": 7.4, "shear_sound_speed_of_a_polycrystal_in_km/s": 3.82, "Debye_mean_of_the_sound_speeds_in_km/s": 4.27, "highest_sound_speed_in_any_direction_in_km/s": 7.65, "lowest_sound_speed_in_any_direction_in_km/s": 3.21, "acoustic_impedance_of_a_polycrystal_in_MRayl": 41.5, "Debye_temperature_from_the_elastic_constants_in_K": 550, "least_lattice_thermal_conductivity_at_300_K_by_Cahill's_model_in_W/(m_K)": 1.25, "lattice_thermal_conductivity_at_300_K_by_Slack's_formula_in_W/(m_K)": 3.5}, "structure": {"origin_choice": 2, "cell": {"a": 13.92, "c": 6.104}, "sites": [["Nb", "16f", 0.1144, 0.1246, 0.4746], ["Nb", "16f", 0.125, 0.3842, 0.2203], ["O", "16f", 0.0134, 0.3743, -0.0111], ["O", "16f", 0.0251, 0.3757, 0.5033], ["O", "16f", 0.125, 0.0229, 0.7486], ["O", "16f", 0.1251, 0.0139, 0.2582]], "relaxed_in": "BLYP", "starting_structure": "a measured one from the Crystallography Open Database"}, "notes_on_the_results": {"notes": ["Sound, from the elastic constants by the DFT code's BLYP: in a polycrystal 7.40 km/s lengthwise and 3.82 in shear, from a bulk modulus of 198 GPa, a shear modulus of 81.9 GPa and a density of 5.61 g/cm³. Its acoustic impedance is 41.5 MRayl.", "The three waves' speeds in km/s are 7.56, 3.91 and 3.21 along a; 7.65, 3.91 and 3.91 along c. Over all directions they range from 3.21 to 7.65.", "Debye temperature: 550 K, from a mean speed of 4.27 km/s, which is over the single crystal's directions and weights the slowest waves most.", "Cahill's model gives 1.25 W/(m K) at 300 K for the conductivity that its lattice would have as a glass, which is roughly the least that it could have.", "Slack's formula gives 3.5 W/(m K) at 300 K, for 48 atoms in the primitive cell and a Grüneisen parameter of 1.89, which is only guessed from Poisson's ratio, 0.32. No scattering of phonons was calculated."]}, "run_times": {"this_calculation": ["BLYP relaxation in a fixed cell for the elastic constants, 4 runs (48 atoms, 8×8×8 k-mesh): from 9.7 min (9 steps) to 37 min (8 steps) on 16 vCPUs (AMD EPYC), summing to 85 min."]}}